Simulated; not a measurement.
{"what": "The least recoil energy that knocks N off a surface, as in sputtering and in the ion step of plasma atomic layer etching", "surface": "bare β-Mo₂N(001)", "kick": "It's given to the N atom, along the outward normal.", "series": "Other records change the material, its ending, the modifier, its coverage, the kicked atoms or the angle.", "method": "Born–Oppenheimer molecular dynamics in plane-wave PAW DFT, with r²SCAN in VASP, a cutoff of 400 eV and no dipole correction. It has a shifted 2×2 mesh, Gaussian smearing of 0.2 eV, whose free energy it follows, and the PAW files Mo and N.", "search": "The kicked atoms are given one common velocity, and the rest start still, at 0 K. Velocity Verlet moves them on VASP's forces, with no thermostat and a time step that keeps each move under about 0.1 Å. As bonds stretch, the electrons are solved again from spin-polarised starts, and a lower state is taken. A trial near the threshold then goes back to about where that state became the lower. The energy that it still gains is added to the outward motion of the kicked atoms and their ligands. A trial ends once the leading atom has turned back, or has come clear, with whatever it carries, by 2.5 Å more than the covalent radii's sum and at least 4 Å, or by 0.8 Å less once it's over the whole slab and pulled by under 0.2 eV/Å. One that does neither in 1.6 ps or 700 steps, or that nears the slab's next image, counts as not leaving. One that is clear counts as leaving if it has energy to spare. That is its kinetic energy along the normal, less the binding that remains and the numerical drift of the total energy, of which a hot molecule, or one with atoms that weren't kicked, is charged only its rise's share. The binding comes from the slab and the fragment calculated apart, each neutral and as it stands. Kicks are tried until one that takes it off and one that doesn't lie within 6%. That assumes that a stronger kick never does less, which can fail where the atom runs into others or can take them with it. Where that seemed likely, a weaker kick was tried too.", "limits": "This is one site and one direction, and counts only the first flight. What leaves is taken to be neutral, and the electrons stay in their lowest state that was found. Their total spin is free to change, which a real flight may be too quick for, and would then cost more. There are no vibrations, which would spread the threshold, and no spin–orbit coupling, which would lower it for a heavy open-shell atom. It isn't the ion energy at which sputtering begins, since an ion passes on only part of its energy, and that has to be turned outwards.", "check_against_measurements": "Three thresholds in r²SCAN were checked against electron-beam damage. A threshold's largest part is the energy to free an atom, which was checked by 24 elements' cohesive energies, without zero-point or spin–orbit terms. In r²SCAN those are a mean of 0.36 eV (6%) off, and the differences between elements 0.51 eV (25%), of which 94% have the right sign. The three thresholds meet the marks that were set beforehand, and those differences miss theirs, of 20%. Neither check has a surface of this sort, so it's unchecked.", "slab": "Mo₆₄N₃₂, over 144 Å². The slab was cut from the bulk crystal, with 4 atomic layers. The lowest 2 are held at the bulk's places. The best arrangements from annealing with the learned potential PET-MAD-S were at most 0.01 eV lower in DFT. In r²SCAN+rVV10 this slab is slightly lower with weak magnetic moments, which may be an artefact of the functional. A search found a rearranged form of the unmodified surface that r²SCAN+rVV10 puts 2.90 eV a cell lower, which wasn't used. Its lattice is r²SCAN+rVV10's, from our DFT code. Its free atoms were relaxed in r²SCAN in VASP, to a largest force of 0.03 eV/Å.", "threshold_in_r²SCAN": {"eV": 8.52, "between_eV": [8.292, 8.748], "found": "as the middle of those two kicks, to within 2.7%", "the_N_leaves_just_above_it_as": "N", "ratio_to_the_frozen_removal_energy": 1.03}, "the_kicked_atoms": {"about": "In r²SCAN, before the kick. Bonds are judged by distance, up to 1.25 times the covalent radii's sum, but none is counted between a compound's cations, and only one for an H on a non-metal. Bader's charges scatter by about 0.1 e between like atoms.", "kicked_mass_Da": 14.0, "depth_of_the_N_under_the_highest_atom_Å": 0.0, "bonds_to_the_rest_Å": {"N–Mo": [2.15, 2.15, 2.17, 2.17, 2.2]}, "Bader_charges_e": {"the_kicked_N": -1.36, "mean_of_the_atoms_that_hold_it": {"Mo": 0.69}}}, "frozen_removal_energy": {"about": "The energy to take the kicked atoms far away with every atom frozen, theirs and the slab's, as single points on the r²SCAN structure. The slab and the free atoms are each neutral, and each the lowest that a few starting spins led to. The other methods start from r²SCAN's electronic states, and only rVV10 has long-range dispersion. Nothing relaxes, so it's more than a desorption energy.", "eV": {"r²SCAN": 8.26, "r²SCAN+rVV10": 8.39, "PBEsol": 9.17, "RPBE": 7.96}, "the_methods": "agree that it costs energy", "spread_eV": 1.2, "spread_%_of_r²SCAN's": 14.6, "moments_in_r²SCAN_μB": {"free N": 3, "the slab that is left": 0.0}}, "trials_in_r²SCAN": [{"kick_eV": 8.292, "outcome": "the N turned back", "after_fs": 122, "steps_calculated": 68, "highest_rise_Å": 2.86, "gained_by_changes_of_spin_state_eV": 0.06, "drift_of_the_total_energy_%_of_the_kick": 0.2}, {"kick_eV": 8.748, "outcome": "N leaves", "after_fs": 68, "steps_calculated": 43, "highest_rise_Å": 3.27, "kinetic_energy_along_the_normal_eV": 0.38, "binding_that_remains_eV": 0.15, "spare_eV": 0.22, "gained_by_changes_of_spin_state_eV": 0.03, "drift_of_the_total_energy_%_of_the_kick": 0.1}, {"kick_eV": 11.86, "outcome": "N leaves", "after_fs": 35, "steps_calculated": 36, "highest_rise_Å": 3.21, "kinetic_energy_along_the_normal_eV": 3.63, "binding_that_remains_eV": 0.16, "spare_eV": 3.45, "gained_by_changes_of_spin_state_eV": 0.01, "drift_of_the_total_energy_%_of_the_kick": 0.2}], "the_slowest_flight_that_left": {"about": "In r²SCAN, after the kick of 8.748 eV. The rise, the kinetic energy and the pull are along the normal, for the centre of mass of the kicked atoms with any ligands that hung on them, less any that have broken away. Their moment is that within the PAW spheres, which hold only part of it.", "columns": ["fs", "rise_Å", "kinetic_energy_eV", "the_cell's_potential_energy_eV", "pull_back_eV_per_Å", "moment_μB"], "rows": [[5.0, 0.54, 7.72, 1.02, 3.38, 0.0], [10.57, 1.07, 5.53, 3.18, 4.68, 0.0], [16.21, 1.51, 3.39, 5.24, 4.95, 0.0], [25.56, 2.03, 1.53, 7.0, 2.44, 1.34], [39.62, 2.55, 0.68, 7.83, 0.93, 1.67], [56.46, 3.01, 0.44, 8.09, 0.29, 1.81]], "hardest_pull_eV_per_Å": 4.99, "at_a_rise_of_Å": 1.42, "as_N_comes_clear": {"angle_from_the_normal_deg": 0, "kinetic_energy_of_its_sideways_motion_eV": 0.0, "kinetic_energy_of_the_slab_eV": 0.21, "largest_move_of_an_atom_of_the_slab_Å": 0.16}}, "least_energy_of_a_particle_that_could_give_the_kick": {"about": "By the kinematics of one elastic head-on collision, from the r²SCAN threshold. They hold only for one direct hit from behind the atom, as by an electron that has crossed a thin foil, and aren't thresholds for a plasma's ions.", "an_ion_eV": {"He": 12.3, "Ne": 8.81, "Ar": 11.1, "Kr": 17.4, "Xe": 24.5}, "an_electron_keV": 51.8}, "tests_of_the_method": {"The frozen removal energy in r²SCAN on a Γ-centred 3×3 mesh": {"eV": 8.22, "difference_eV": -0.04, "difference_%": -0.5}}, "structure": {"about": "In Å, with atoms counted from 0.", "cell": [[12.014, 0.0, 0.0], [0.0, 12.014, 0.0], [0.0, 0.0, 20.4]], "symbols": ["Mo", "Mo", "Mo", "Mo", "Mo", "Mo", "Mo", "Mo", "N", "N", "N", "N", "N", "N", "N", "N", "Mo", "Mo", "Mo", "Mo", "Mo", "Mo", "Mo", "Mo", "Mo", "Mo", "Mo", "Mo", "Mo", "Mo", "Mo", "Mo", "N", "N", "N", "N", "N", "N", "N", "N", "Mo", "Mo", "Mo", "Mo", "Mo", "Mo", "Mo", "Mo", "Mo", "Mo", "Mo", "Mo", "Mo", "Mo", "Mo", "Mo", "N", "N", "N", "N", "N", "N", "N", "N", "Mo", "Mo", "Mo", "Mo", "Mo", "Mo", "Mo", "Mo", "Mo", "Mo", "Mo", "Mo", "Mo", "Mo", "Mo", "Mo", "N", "N", "N", "N", "N", "N", "N", "N", "Mo", "Mo", "Mo", "Mo", "Mo", "Mo", "Mo", "Mo"], "positions": [[3.004, 6.007, 2.0], [6.007, 9.011, 2.0], [3.004, 0.0, 2.0], [6.007, 3.004, 2.0], [9.011, 6.007, 2.0], [0.0, 9.011, 2.0], [9.011, 0.0, 2.0], [0.0, 3.004, 2.0], [1.502, 4.505, 2.11], [4.505, 7.509, 2.11], [1.502, 10.513, 2.11], [4.505, 1.502, 2.11], [7.509, 4.505, 2.11], [10.513, 7.509, 2.11], [7.509, 10.513, 2.11], [10.513, 1.502, 2.11], [3.004, 3.004, 2.221], [6.007, 6.007, 2.221], [3.004, 9.011, 2.221], [6.007, 0.0, 2.221], [9.011, 3.004, 2.221], [0.0, 6.007, 2.221], [9.011, 9.011, 2.221], [0.0, 0.0, 2.221], [4.505, 4.505, 3.975], [7.509, 7.509, 3.975], [4.505, 10.513, 3.975], [7.509, 1.502, 3.975], [10.513, 4.505, 3.975], [1.502, 7.509, 3.975], [10.513, 10.513, 3.975], [1.502, 1.502, 3.975], [0.0, 3.004, 4.085], [3.004, 6.007, 4.085], [0.0, 9.011, 4.085], [3.004, 0.0, 4.085], [6.007, 3.004, 4.085], [9.011, 6.007, 4.085], [6.007, 9.011, 4.085], [9.011, 0.0, 4.085], [4.505, 1.502, 4.196], [7.509, 4.505, 4.196], [4.505, 7.509, 4.196], [7.509, 10.513, 4.196], [10.513, 1.502, 4.196], [1.502, 4.505, 4.196], [10.513, 7.509, 4.196], [1.502, 10.513, 4.196], [3.003, 3.003, 6.223], [6.007, 6.007, 6.223], [3.003, 9.011, 6.223], [6.007, 0.0, 6.223], [9.01, 3.004, 6.223], [0.0, 6.007, 6.223], [9.011, 9.011, 6.223], [-0.001, 0.0, 6.223], [1.501, 1.502, 6.097], [4.505, 4.505, 6.097], [1.502, 7.509, 6.097], [4.505, 10.513, 6.097], [7.509, 1.502, 6.098], [10.512, 4.506, 6.097], [7.509, 7.509, 6.098], [10.512, 10.513, 6.097], [3.003, 0.0, 6.35], [6.007, 3.004, 6.35], [3.004, 6.007, 6.349], [6.007, 9.011, 6.35], [9.01, 0.0, 6.35], [-0.001, 3.004, 6.35], [9.011, 6.008, 6.35], [0.0, 9.011, 6.35], [4.505, 1.502, 7.996], [7.509, 4.506, 7.995], [4.505, 7.509, 7.996], [7.509, 10.513, 7.996], [10.512, 1.502, 7.996], [1.501, 4.505, 7.996], [10.513, 7.51, 7.996], [1.501, 10.513, 7.996], [0.0, 0.001, 8.425], [3.003, 3.004, 8.425], [0.0, 6.008, 8.425], [3.004, 9.011, 8.425], [6.007, 0.001, 8.425], [9.01, 3.004, 8.425], [6.007, 6.008, 8.425], [9.011, 9.011, 8.425], [4.505, 10.513, 8.104], [7.509, 1.502, 8.104], [4.505, 4.506, 8.104], [7.509, 7.509, 8.104], [10.512, 10.513, 8.105], [1.502, 1.502, 8.105], [10.512, 4.506, 8.104], [1.502, 7.509, 8.104]], "held_atoms": [0, 1, 2, 3, 4, 5, 6, 7, 8, 9, 10, 11, 12, 13, 14, 15, 16, 17, 18, 19, 20, 21, 22, 23, 24, 25, 26, 27, 28, 29, 30, 31, 32, 33, 34, 35, 36, 37, 38, 39, 40, 41, 42, 43, 44, 45, 46, 47], "kicked_atoms": [80], "direction_of_the_kick": [0, 0, 1], "moves_of_over_0.2_Å_by_the_end_of_the_trial_at_8.748_eV": {"N 80": [0.01, 0.0, 3.27]}}, "run_times": ["r²SCAN relaxation in VASP (96 atoms): 1,835 s on 32 vCPUs (AMD EPYC).", "single point in VASP (r²SCAN), 6 runs (95 to 96 atoms): 339 to 1,792 s each on 32 vCPUs (AMD EPYC, Intel Xeon).", "single points of a free atom or molecule in VASP, in several spin states (r²SCAN) (1 atoms): 18 s on 16 vCPUs (AMD EPYC).", "a leg of a r²SCAN trajectory in VASP, 12 runs (96 atoms): 2,227 to 12,475 s each on 32 vCPUs (AMD EPYC, Intel Xeon).", "single points in VASP (r²SCAN, r²SCAN+rVV10, PBEsol, RPBE), 2 runs (95 to 96 atoms): 579 to 754 s each on 32 vCPUs (AMD EPYC, Intel Xeon).", "single points of a free atom or molecule in VASP, in several spin states (r²SCAN, r²SCAN+rVV10, PBEsol, RPBE) (1 atoms): 28 s on 16 vCPUs (AMD EPYC).", "r²SCAN single point in VASP, with Bader's charges by critic2 (96 atoms): 416 s on 32 vCPUs (Intel Xeon)."]}